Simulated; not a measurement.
{"series": "Binding of C₃H₄N₂, to give Cu(I) with n × imidazole, at a net charge of +1", "what_changes": "the number of ligands, n", "about": "These values are gathered from the members' own records, and the series may have further members that aren't given here. A pair of members is compared in the methods that have both. The methods disagree on it if two put it in opposite orders, each by more than any stated margin, and it's otherwise too close to tell if one is within that margin. Signs are counted likewise. A percentage is null where the mean size is within the margin. Agreement between methods doesn't show that they're right.", "quantities": [{"quantity": "log₁₀ K of binding, with 12 outer waters", "methods_and_checks": ["Single points in def2-TZVPD and SMD water, with any CCSD(T) in a local approximation (DLPNO) and near its basis limit, on B3LYP-D4's structures and vibrations of the lowest forms that a learned potential proposed, at 25 °C. Any CCSD(T) has ωB97M-V's outer waters. All methods share their arrangements, which scatter by about 6 kJ/mol a solute, so small differences between members may be chance. Against 553 binding constants that were measured, or follow from measured constants, ωB97M-V's values with 12 outer waters were 2.5 powers of ten off on average (50% of their mean size), with a mean error of +1.8. The other methods' average misses were: PBE0-D3(BJ) 3.3, r²SCAN-D4 2.9, CCSD(T) 2.5 (on 131). Between like-charged cases that differ only in the ion or the ligand, the 2741 changes were off by 67% of their measured mean size, and 92% of the 1754 of a power of ten or more had the right sign. Within one oxidation state, the 2708 changes were off by 67% of their measured mean size, and 92% of the 1736 of a power of ten or more had the right sign. The check of ωB97M-V, whose marks were 2 powers of ten, 50% and 85%, was missed."], "members": [{"member": "n = 1", "note": "[Cu(H₂O)₄]⁺ + C₃H₄N₂ ⇌ [Cu(C₃H₄N₂)(H₂O)₂]⁺ + 2 H₂O. Its record lists a doubt.", "ωB97M-V": 5.1, "PBE0-D3(BJ)": 6.2, "r²SCAN-D4": 6.6, "CCSD(T)": 8.2}, {"member": "n = 2", "note": "[Cu(C₃H₄N₂)(H₂O)₂]⁺ + C₃H₄N₂ ⇌ [Cu(C₃H₄N₂)₂]⁺ + 2 H₂O. Its record lists a doubt.", "ωB97M-V": 5.5, "PBE0-D3(BJ)": 6.3, "r²SCAN-D4": 5.6, "CCSD(T)": 7.9}, {"member": "n = 3", "note": "[Cu(C₃H₄N₂)₂]⁺ + C₃H₄N₂ ⇌ [Cu(C₃H₄N₂)₃]⁺.", "ωB97M-V": 2.3, "PBE0-D3(BJ)": 0.9, "r²SCAN-D4": 1.8}], "agreement": {"margin": 0.5, "all methods": {"on_each_member's_sign": {"agree": 3, "disagree": 0}, "on_each_pair's_order": {"agree": 2, "disagree": 0, "too_close_to_tell": 1}}, "PBE0-D3(BJ) against ωB97M-V": {"on_each_member's_sign": {"agree": 3, "disagree": 0}, "on_each_pair's_order": {"agree": 2, "disagree": 0, "too_close_to_tell": 1}, "mean_difference": 0.167, "mean_absolute_difference_as_percent_of_the_mean_size": 25.6, "mean_absolute_difference_in_changes_between_members_as_percent_of_their_mean_size": 78.1}, "r²SCAN-D4 against ωB97M-V": {"on_each_member's_sign": {"agree": 3, "disagree": 0}, "on_each_pair's_order": {"agree": 2, "disagree": 0, "too_close_to_tell": 1}, "mean_difference": 0.367, "mean_absolute_difference_as_percent_of_the_mean_size": 16.3, "mean_absolute_difference_in_changes_between_members_as_percent_of_their_mean_size": 62.5}, "CCSD(T) against ωB97M-V": {"on_each_member's_sign": {"agree": 2, "disagree": 0}, "on_each_pair's_order": {"agree": 0, "disagree": 0, "too_close_to_tell": 1}, "mean_difference": 2.75, "mean_absolute_difference_as_percent_of_the_mean_size": 51.9, "mean_absolute_difference_in_changes_between_members_as_percent_of_their_mean_size": null}}}, {"quantity": "log₁₀ K of binding, with no outer waters", "methods_and_checks": ["Single points in def2-TZVPD and SMD water, with any CCSD(T) in a local approximation (DLPNO) and near its basis limit, on B3LYP-D4's structures and vibrations of the lowest forms that a learned potential proposed, at 25 °C. Each species' form was chosen by ωB97M-V, allowing for outer waters, and so needn't be its lowest without them, or in another method. Against 553 binding constants that were measured, or follow from measured constants, ωB97M-V's values with no outer waters were 9.3 powers of ten off on average (185% of their mean size), with a mean error of +9.3. The other methods' average misses were: PBE0-D3(BJ) 10.0, r²SCAN-D4 10.1, LC-ωPBE-D3(BJ) 10.4, CCSD(T) 9.1 (on 188). Between like-charged cases that differ only in the ion or the ligand, the 2741 changes were off by 121% of their measured mean size, and 93% of the 1754 of a power of ten or more had the right sign. Within one oxidation state, the 2708 changes were off by 120% of their measured mean size, and 93% of the 1736 of a power of ten or more had the right sign. The check of ωB97M-V, whose marks were 2 powers of ten, 50% and 85%, was missed."], "members": [{"member": "n = 1", "note": "[Cu(H₂O)₄]⁺ + C₃H₄N₂ ⇌ [Cu(C₃H₄N₂)(H₂O)₂]⁺ + 2 H₂O. Its record lists a doubt.", "ωB97M-V": 7.1, "PBE0-D3(BJ)": 8.3, "r²SCAN-D4": 9.1, "LC-ωPBE-D3(BJ)": 9.2, "CCSD(T)": 10.2}, {"member": "n = 2", "note": "[Cu(C₃H₄N₂)(H₂O)₂]⁺ + C₃H₄N₂ ⇌ [Cu(C₃H₄N₂)₂]⁺ + 2 H₂O. Its record lists a doubt.", "ωB97M-V": 7.2, "PBE0-D3(BJ)": 8.4, "r²SCAN-D4": 7.8, "LC-ωPBE-D3(BJ)": 9.1, "CCSD(T)": 9.5}, {"member": "n = 3", "note": "[Cu(C₃H₄N₂)₂]⁺ + C₃H₄N₂ ⇌ [Cu(C₃H₄N₂)₃]⁺.", "ωB97M-V": -1.6, "PBE0-D3(BJ)": -1.6, "r²SCAN-D4": -1.2, "LC-ωPBE-D3(BJ)": -0.8}], "agreement": {"margin": 0.5, "all methods": {"on_each_member's_sign": {"agree": 3, "disagree": 0}, "on_each_pair's_order": {"agree": 2, "disagree": 0, "too_close_to_tell": 1}}, "PBE0-D3(BJ) against ωB97M-V": {"on_each_member's_sign": {"agree": 3, "disagree": 0}, "on_each_pair's_order": {"agree": 2, "disagree": 0, "too_close_to_tell": 1}, "mean_difference": 0.8, "mean_absolute_difference_as_percent_of_the_mean_size": 15.1, "mean_absolute_difference_in_changes_between_members_as_percent_of_their_mean_size": 13.6}, "r²SCAN-D4 against ωB97M-V": {"on_each_member's_sign": {"agree": 3, "disagree": 0}, "on_each_pair's_order": {"agree": 2, "disagree": 0, "too_close_to_tell": 1}, "mean_difference": 1.0, "mean_absolute_difference_as_percent_of_the_mean_size": 18.9, "mean_absolute_difference_in_changes_between_members_as_percent_of_their_mean_size": 18.2}, "LC-ωPBE-D3(BJ) against ωB97M-V": {"on_each_member's_sign": {"agree": 3, "disagree": 0}, "on_each_pair's_order": {"agree": 2, "disagree": 0, "too_close_to_tell": 1}, "mean_difference": 1.6, "mean_absolute_difference_as_percent_of_the_mean_size": 30.2, "mean_absolute_difference_in_changes_between_members_as_percent_of_their_mean_size": 14.8}, "CCSD(T) against ωB97M-V": {"on_each_member's_sign": {"agree": 2, "disagree": 0}, "on_each_pair's_order": {"agree": 0, "disagree": 0, "too_close_to_tell": 1}, "mean_difference": 2.7, "mean_absolute_difference_as_percent_of_the_mean_size": 37.8, "mean_absolute_difference_in_changes_between_members_as_percent_of_their_mean_size": null}}}, {"quantity": "the product's shortest bond from the centre to that ligand, in Å", "methods_and_checks": ["B3LYP-D4 in C-PCM water, with no outer waters. Each species' form was chosen by ωB97M-V, allowing for outer waters, and so needn't be its lowest without them, or in another method."], "members": [{"member": "n = 1", "note": "In [Cu(C₃H₄N₂)(H₂O)₂]⁺.", "B3LYP-D4": 1.906}, {"member": "n = 2", "note": "In [Cu(C₃H₄N₂)₂]⁺.", "B3LYP-D4": 1.889}, {"member": "n = 3", "note": "In [Cu(C₃H₄N₂)₃]⁺.", "B3LYP-D4": 2.001}]}]}